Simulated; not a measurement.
{"formula": "B2AsP", "space_group": "I-42d", "property": "Pockels effect", "method": {"name": "r²SCAN perturbation theory for χ⁽²⁾, the Raman tensors, the Born charges and the vibrations at Γ, in a clamped cell at 0 K and at low optical frequency", "program": "The DFT code, with our own scripts for combining those by Veithen, Gonze and Ghosez's formula", "known_error": "In our tests on three crystals whose gaps in r²SCAN are under 1.5 eV, CdSe's r was 0.9 times the measured one, GaAs's 1.4 times, and CuCl's had the wrong sign."}, "notes": ["r is in Voigt's notation, with x, y and z along a, b and c. Symmetry gives the entries that aren't listed, and all change sign in the inverted crystal.", "Each largest value is over all polarisations of the light and directions of the field. The field's sense, which isn't given, is the one that makes r positive, and its parts' signs follow that.", "A field E changes the refractive index n by −n³rE/2.", "The remaining notes are on the crystal's structure and ground state.", "The gap in r²SCAN is typically 20 to 30% too narrow, by our tests."], "structure": {"cell": {"a": 4.659, "c": 9.305}, "sites": [["B", "8d", 0.2684, 0.25, 0.125], ["As", "4a", 0, 0, 0], ["P", "4b", 0, 0, 0.5]], "relaxed_in": "r²SCAN", "starting_structure": "a calculated one from the Alexandria database"}, "values": {"largest_r_pm_per_V": 0.5, "largest_n3r_pm_per_V": 13.8, "largest_n3r_over_the_permittivity_along_the_field_pm_per_V": 1.5, "of_the_largest_r": {"light_polarised": "at θ = 55° from z and φ = 45° from x", "field": "at θ = 54° from z and φ = 45° from x", "electrons_part_pm_per_V": 0.7, "ions_part_pm_per_V": -0.19, "clamped_permittivity_along_the_field": 9.21, "vibrations_that_give_most": [{"frequency_cm-1": 774, "part_pm_per_V": -0.1, "kinetic_energy": "76% on B and 22% on P"}, {"frequency_cm-1": 791, "part_pm_per_V": -0.03, "kinetic_energy": "80% on B and 19% on P"}, {"frequency_cm-1": 718, "part_pm_per_V": -0.03, "kinetic_energy": "94% on B"}]}, "r_pm_per_V": {"r63": -0.44, "r41": -0.43}, "electrons_parts_pm_per_V": {"r63": -0.6, "r41": -0.6}, "ions_parts_pm_per_V": {"r63": 0.16, "r41": 0.17}, "refractive_indices_for_light_polarised": {"across c": 3.022, "along c": 3.017}}, "ground_state": {"method": "r²SCAN", "program": "dft", "energy_above_hull_meV_per_atom": 17, "magnetic_order": "none"}, "notes_on_the_results": {"notes": ["The electrons' response keeps r²SCAN's own gap, which is about 1.4 eV on its k-mesh, though a mesh can miss the band edges. The cell is clamped, as above its acoustic resonances, so the part that a piezoelectric strain adds is left out.", "The product n³r is largest for about the same light and field as r.", "The ratio of n³r to the clamped permittivity along the field is largest for about the same light and field as r."]}, "run_times": {"this_property": ["r²SCAN DFPT Raman tensors and χ⁽²⁾ with their ground state (8 atoms, 5×5×5 k-mesh, 12×12×12 k-mesh for the density and further k-points of its own for the field's response): 1.8 min on 16 vCPUs (AMD EPYC).", "r²SCAN DFPT Γ-point phonons, permittivity and Born charges with their ground state (8 atoms, 128 k-points, 432-point k-mesh for the density and further k-points of its own for the field's response): 41 s on 4 vCPUs (Intel Xeon 6975P-C).", "Together these used 32 vCPU-minutes."]}}